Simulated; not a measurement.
{"formula": "Ga2O3", "space_group": "R-3c", "property": "point defect", "of": {"defect": "O vacancy"}, "method": {"name": "r²SCAN supercell at one k-point, searched from several starting structures in PBEsol, corrected for its size, and set against HSE06's band edges, with the energies of the states that are stable or nearly so from a larger supercell of 190 atoms", "program": "VASP 6.6.1, with our DFT code for the band edges and the permittivity, and pydefect 0.10.1 for the correction", "known_error": "Seven anion vacancies' levels were 0.6 eV from measured ones on average; formation energies were 0.5 eV off for Schottky and Frenkel pairs, nearly all in halides, and a like calculation of neutral oxygen vacancies was 0.8 eV off; those tests had no larger supercell."}, "notes": ["Charges from +2 to 0 were calculated, in a supercell of 80 atoms whose images lie 10.0 Å apart. There, at one mean-value k-point, away from Γ, VASP relaxed six defect structures with PBEsol, and then, with r²SCAN, the best at each charge that the defect held. A relaxation stops, often at its first step in the second functional, once it is predicted to gain under 4 meV more in the first or 8 meV in the second, and that gain is counted. One that runs out of steps may have up to 50 meV left. The size correction (after Kumagai and Oba) uses a static permittivity of 12.3 to 18.0 by axis.", "The remaining notes are on the crystal's structure and ground state.", "The measured crystal that matches it was made under high pressure, and may be only metastable at normal pressure.", "A real form can lie above another if it is made at high pressure or temperature. DFT can also misrank two forms, as r²SCAN puts rutile above anatase, and hcp Co above bcc.", "The gap in r²SCAN is typically 20 to 30% too narrow, by our tests."], "caution": "Some of these results are doubtful; see the notes after them.", "values": {"host_band_gap_eV": 4.62, "stable_charges": [2, 0], "further_charges_may_be_stable": true, "transition_levels": [{"charges": "+2/0", "above_valence_band_eV": 3.17, "below_conduction_band_eV": 1.46}], "formation_energy_with_fermi_level_at_valence_band_top_eV": {"+2": -4.38, "+1": -1.14, "0": 1.95}, "formation_energy_with_fermi_level_in_mid_gap_eV": 0.24, "growth_for_these_energies": {"favours_the_defect": "most", "chemical_potentials_from_elements_at_0_K_eV": {"O": -3.27}, "in_equilibrium_with": ["solid GaO from our own calculations"]}, "opposite_growth": {"chemical_potentials_from_elements_at_0_K_eV": {"O": -1.1}, "in_equilibrium_with": ["O₂ gas at 1000 K and 1 bar"], "adds_to_formation_energy_eV": 2.17}, "capture_of_a_carrier": {"charge_before": 0, "captures": "hole", "zero_phonon_line_eV": 3.09, "relaxation_energy_eV": 1.43, "mean_phonon_energy_meV": 41, "huang_rhys_factor": 34.5, "classical_barrier_to_nonradiative_capture_eV": 0.48, "emission_peak_if_radiative_eV": 1.66, "emission_width_at_300_K_eV": 0.7}}, "structure": {"cell": {"a": 4.985, "c": 13.441}, "sites": [["Ga", "12c", 0, 0, 0.1446], ["O", "18e", 0.3036, 0, 0.25]], "relaxed_in": "r²SCAN", "starting_structure": "a measured one from the Crystallography Open Database"}, "ground_state": {"method": "r²SCAN", "program": "our DFT code", "energy_above_hull_meV_per_atom": 18, "magnetic_order": "none"}, "notes_on_the_results": {"notes": ["Aligned by the mean electrostatic potential, HSE06's valence-band top lies 0.80 eV below r²SCAN's, and its conduction-band bottom 0.27 eV above r²SCAN's, whose gap is 3.55 eV with the supercell's settings. Unless it is said below, a deep level stays put while those edges move, so its depth changes by that edge's shift.", "With r²SCAN, VASP also relaxed the states that are stable or nearly so in a larger supercell, of 190 atoms whose images lie 13.3 Å apart, and corrected them likewise. That changed their energies by +0.01 eV at +2, −0.04 eV at +1 and −0.04 eV at 0. The results include those changes, while the structures, the relaxation that follows a capture and any other state's energy are the first cell's. Counting from the valence-band top, the first cell alone gave (+2/0) at 3.19 eV.", "The level (+2/0) takes more than one electron at once, but there the charge +1 lies 0.08 eV higher, so near that a negative U isn't shown.", "At a charge of +2, its 4 nearest Ga (at first 1.93 to 2.07 Å away) move about 0.25 Å outwards. At a charge of 0, its 4 nearest Ga (at first 1.93 to 2.07 Å away) move by up to 0.1 Å outwards and 0.3 Å inwards.", "At a charge of 0 the defect can capture a hole from the valence-band top, which frees 3.09 eV. The atoms then move, by 4.2 amu^½ Å in mass-weighted distance, and give 1.43 eV to phonons, so the emission peaks at 1.66 eV. Of that relaxation, 0.37 eV is the correction for the cell's size, mostly for the ions' polarisation beyond it. The motion and its forces are only those within the cell. By the forces that set off that motion, the phonons' mean energy is 41 meV, and so the Huang–Rhys factor is 34. That makes the band 0.57 eV wide at half its height in the cold, and 0.70 eV at 300 K. The two states' parabolas cross 0.48 eV up, which is the classical barrier to capture without light. Any error in HSE06's gap passes into these energies. This capture is at the level (+1/0), 3.09 eV above the valence-band top and 1.53 eV below the conduction-band bottom. That isn't among the levels above, since the state at a charge of +1 misses being stable by 0.08 eV where it comes nearest. In that state, with one unpaired electron and 33% of the atoms' spin on two Ga, its 4 nearest Ga (at first 1.93 to 2.07 Å away) move about 0.1 Å outwards. Stiff modes rule the phonons' mean energy, so the Huang–Rhys factor is a lower bound. The hole is taken from its band's edge, though by this method it first traps itself in this crystal, by 0.56 eV, which would lower the zero-phonon line by as much. In our tests in GaN, this method's emission peaks were 0.15 to 0.9 eV too low.", "No run was made at a negative charge, since the search stops where PBEsol shows no level of the defect's own for more electrons, so such a state isn't ruled out.", "O₂ is taken as no richer than at 1000 K and 1 bar, and all else is at 0 K. With the Fermi level less than 2.19 eV above the valence-band top its energy is below zero, so it would form until it had pushed the Fermi level back.", "HSE06 often makes so wide a gap too narrow, by a few tenths of an eV or, in the widest, by over 2 eV, so levels may lie further from one edge or both than is given, and one just inside the true gap may be missed. The edges' error also passes into the formation energies of charged states, and of those with a shallow or localised carrier.", "The remaining notes are on the crystal's structure and ground state.", "The crystal lies 18 meV per atom above another structure of this formula, a measured one (COD 2004987) in space group C2/m."]}, "run_times": {"this_property": ["Our DFT code, r²SCAN single point (10 atoms, 98 k-points): 4 s on 4 vCPUs (AMD EPYC).", "Our DFT code, HSE06 single point with band energies (10 atoms, 4×4×4 k-mesh, bands at 1 k-point): 14 s on 16 vCPUs (AMD EPYC).", "Our DFT code, r²SCAN single point with band energies (10 atoms, 6×6×6 k-mesh, bands at 4 k-points): 6 s on 4 vCPUs (AMD EPYC).", "Our DFT code, r²SCAN DFPT Γ-point phonons, permittivity and Born charges with their ground state (10 atoms, 98 k-points, 98-point k-mesh for the density and further k-points of its own for the field's response): 11 s on 16 vCPUs (AMD EPYC).", "pydefect, finite-size charge corrections, 10 runs: 2 s each on 4 vCPUs (Intel Xeon), summing to 20 s.", "Its runs, timed or not, include those on the perfect crystal, and any on an element, but not those behind its hull of competing phases."]}}